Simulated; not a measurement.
{"series": "dissociative adsorption, as the face changes (reaction: Al(CH₃)₃(g) → Al(CH₃)₂* + CH₃*; crystal: GaN; cover of the other sites: none)", "what_changes": "the face", "about": "These values are gathered from the members' own records, and the series may have further members that aren't given here. A pair of members is compared in the methods that have both. The methods disagree on it if two put it in opposite orders, each by more than any stated margin, and it's otherwise too close to tell if one is within that margin. Signs are counted likewise. A percentage is null where the mean size is within the margin. Agreement between methods doesn't show that they're right.", "quantities": [{"quantity": "the barrier from the lowest earlier minimum on the surface to the saddle, in eV", "methods_and_checks": ["Plane-wave PAW DFT on slabs in the DFT code, with no zero-point terms. A learned potential proposed the structures, r²SCAN+rVV10 converged them, and any other method is a single point on those. This sort of step missed our check against measurements. Against 3 measured activation energies of hydrides' and HCl's sticking on Si(001) and Ge(001), with zero-point terms added and the lowest of our mechanisms for each, r²SCAN+rVV10 was off by 0.33 eV on average (98% of their mean size), and too low in each. On the same structures the error was 0.26 eV (77%) in HSE06-D3(BJ), 0.21 eV (62%) in rev-vdW-DF2, 0.19 eV (57%) in RPBE. An apparent activation energy of sticking is only a rough measure of the saddle's energy from the gas. RPBE has no dispersion term, so can put a state that dispersion binds, as it does a large adsorbed molecule, far too high. The methods' agreement is therefore also counted without it."], "members": [{"member": "(000-1)-2×2 with metal adatoms, at an adatom and the nearest rest atom (bare Ga and bare N)", "note": "Its own record lists a doubt.", "r²SCAN+rVV10": 0.01, "HSE06-D3(BJ)": 0.01, "rev-vdW-DF2": 0.02, "RPBE": 0.03, "ωB97M-V": 0.01}, {"member": "(0001)-2×2 with metal adatoms, at an adatom and the nearest rest atom (bare Ga and bare Ga)", "note": "Its own record lists a doubt. Its path starts with one bond already parted, for which no saddle was located. ", "r²SCAN+rVV10": 0.04, "HSE06-D3(BJ)": 0.02, "rev-vdW-DF2": -0.02, "RPBE": -0.06, "ωB97M-V": 0.01}, {"member": "(10-10), at two bonded surface atoms (bare Ga and bare N)", "note": "A path with no barrier was found."}, {"member": "(11-20), at two bonded surface atoms (bare Ga and bare N)", "note": "No saddle was found, and the barrier is unknown."}], "agreement": {"margin": 0.03, "all methods but RPBE": {"on_each_member's_sign": {"agree": 0, "disagree": 0, "too_close_to_tell": 2}, "on_each_pair's_order": {"agree": 0, "disagree": 0, "too_close_to_tell": 1}}, "all methods": {"on_each_member's_sign": {"agree": 0, "disagree": 1, "too_close_to_tell": 1}, "on_each_pair's_order": {"agree": 0, "disagree": 0, "too_close_to_tell": 1}}, "HSE06-D3(BJ) against r²SCAN+rVV10": {"on_each_member's_sign": {"agree": 0, "disagree": 0, "too_close_to_tell": 2}, "on_each_pair's_order": {"agree": 0, "disagree": 0, "too_close_to_tell": 1}, "mean_difference": -0.01, "mean_absolute_difference_as_percent_of_the_mean_size": null, "mean_absolute_difference_in_changes_between_members_as_percent_of_their_mean_size": null}, "rev-vdW-DF2 against r²SCAN+rVV10": {"on_each_member's_sign": {"agree": 0, "disagree": 0, "too_close_to_tell": 2}, "on_each_pair's_order": {"agree": 0, "disagree": 0, "too_close_to_tell": 1}, "mean_difference": -0.025, "mean_absolute_difference_as_percent_of_the_mean_size": null, "mean_absolute_difference_in_changes_between_members_as_percent_of_their_mean_size": null}, "ωB97M-V against r²SCAN+rVV10": {"on_each_member's_sign": {"agree": 0, "disagree": 0, "too_close_to_tell": 2}, "on_each_pair's_order": {"agree": 0, "disagree": 0, "too_close_to_tell": 1}, "mean_difference": -0.015, "mean_absolute_difference_as_percent_of_the_mean_size": null, "mean_absolute_difference_in_changes_between_members_as_percent_of_their_mean_size": null}, "RPBE against r²SCAN+rVV10": {"on_each_member's_sign": {"agree": 0, "disagree": 1, "too_close_to_tell": 1}, "on_each_pair's_order": {"agree": 0, "disagree": 0, "too_close_to_tell": 1}, "mean_difference": -0.04, "mean_absolute_difference_as_percent_of_the_mean_size": null, "mean_absolute_difference_in_changes_between_members_as_percent_of_their_mean_size": null}}}, {"quantity": "the largest rise on the whole way from the reactants to the products, any desorption included, in eV", "methods_and_checks": ["Plane-wave PAW DFT on slabs in the DFT code, with no zero-point terms. A learned potential proposed the structures, r²SCAN+rVV10 converged them, and any other method is a single point on those. This sort of step missed our check against measurements. Against 3 measured activation energies of hydrides' and HCl's sticking on Si(001) and Ge(001), with zero-point terms added and the lowest of our mechanisms for each, r²SCAN+rVV10 was off by 0.33 eV on average (98% of their mean size), and too low in each. On the same structures the error was 0.26 eV (77%) in HSE06-D3(BJ), 0.21 eV (62%) in rev-vdW-DF2, 0.19 eV (57%) in RPBE. An apparent activation energy of sticking is only a rough measure of the saddle's energy from the gas. RPBE has no dispersion term, so can put a state that dispersion binds, as it does a large adsorbed molecule, far too high. The methods' agreement is therefore also counted without it."], "members": [{"member": "(000-1)-2×2 with metal adatoms, at an adatom and the nearest rest atom (bare Ga and bare N)", "note": "Its own record lists a doubt.", "r²SCAN+rVV10": 0.01, "HSE06-D3(BJ)": 0.01, "rev-vdW-DF2": 0.02, "RPBE": 0.03, "ωB97M-V": 0.01}, {"member": "(0001)-2×2 with metal adatoms, at an adatom and the nearest rest atom (bare Ga and bare Ga)", "note": "Its own record lists a doubt. Its path starts with one bond already parted, for which no saddle was located. ", "r²SCAN+rVV10": 0.04, "HSE06-D3(BJ)": 0.02, "rev-vdW-DF2": 0.0, "RPBE": 0.0, "ωB97M-V": 0.01}, {"member": "(10-10), at two bonded surface atoms (bare Ga and bare N)", "note": "No saddle was found.", "r²SCAN+rVV10": 0.0}, {"member": "(11-20), at two bonded surface atoms (bare Ga and bare N)", "note": "No saddle was found, and the barrier is unknown."}], "agreement": {"margin": 0.03, "all methods but RPBE": {"on_each_member's_sign": {"agree": 0, "disagree": 0, "too_close_to_tell": 2}, "on_each_pair's_order": {"agree": 0, "disagree": 0, "too_close_to_tell": 1}}, "all methods": {"on_each_member's_sign": {"agree": 0, "disagree": 0, "too_close_to_tell": 2}, "on_each_pair's_order": {"agree": 0, "disagree": 0, "too_close_to_tell": 1}}, "HSE06-D3(BJ) against r²SCAN+rVV10": {"on_each_member's_sign": {"agree": 0, "disagree": 0, "too_close_to_tell": 2}, "on_each_pair's_order": {"agree": 0, "disagree": 0, "too_close_to_tell": 1}, "mean_difference": -0.01, "mean_absolute_difference_as_percent_of_the_mean_size": null, "mean_absolute_difference_in_changes_between_members_as_percent_of_their_mean_size": null}, "rev-vdW-DF2 against r²SCAN+rVV10": {"on_each_member's_sign": {"agree": 0, "disagree": 0, "too_close_to_tell": 2}, "on_each_pair's_order": {"agree": 0, "disagree": 0, "too_close_to_tell": 1}, "mean_difference": -0.015, "mean_absolute_difference_as_percent_of_the_mean_size": null, "mean_absolute_difference_in_changes_between_members_as_percent_of_their_mean_size": null}, "ωB97M-V against r²SCAN+rVV10": {"on_each_member's_sign": {"agree": 0, "disagree": 0, "too_close_to_tell": 2}, "on_each_pair's_order": {"agree": 0, "disagree": 0, "too_close_to_tell": 1}, "mean_difference": -0.015, "mean_absolute_difference_as_percent_of_the_mean_size": null, "mean_absolute_difference_in_changes_between_members_as_percent_of_their_mean_size": null}, "RPBE against r²SCAN+rVV10": {"on_each_member's_sign": {"agree": 0, "disagree": 0, "too_close_to_tell": 2}, "on_each_pair's_order": {"agree": 0, "disagree": 0, "too_close_to_tell": 1}, "mean_difference": -0.01, "mean_absolute_difference_as_percent_of_the_mean_size": null, "mean_absolute_difference_in_changes_between_members_as_percent_of_their_mean_size": null}}}, {"quantity": "the saddle's energy from the gas, in eV", "methods_and_checks": ["Plane-wave PAW DFT on slabs in the DFT code, with no zero-point terms. A learned potential proposed the structures, r²SCAN+rVV10 converged them, and any other method is a single point on those. This sort of step missed our check against measurements. Against 3 measured activation energies of hydrides' and HCl's sticking on Si(001) and Ge(001), with zero-point terms added and the lowest of our mechanisms for each, r²SCAN+rVV10 was off by 0.33 eV on average (98% of their mean size), and too low in each. On the same structures the error was 0.26 eV (77%) in HSE06-D3(BJ), 0.21 eV (62%) in rev-vdW-DF2, 0.19 eV (57%) in RPBE. An apparent activation energy of sticking is only a rough measure of the saddle's energy from the gas. RPBE has no dispersion term, so can put a state that dispersion binds, as it does a large adsorbed molecule, far too high. The methods' agreement is therefore also counted without it."], "members": [{"member": "(000-1)-2×2 with metal adatoms, at an adatom and the nearest rest atom (bare Ga and bare N)", "note": "Its own record lists a doubt.", "r²SCAN+rVV10": -2.86, "HSE06-D3(BJ)": -3.16, "rev-vdW-DF2": -2.35, "RPBE": -1.18, "ωB97M-V": -3.08}, {"member": "(0001)-2×2 with metal adatoms, at an adatom and the nearest rest atom (bare Ga and bare Ga)", "note": "Its own record lists a doubt. Its path starts with one bond already parted, for which no saddle was located. ", "r²SCAN+rVV10": -1.75, "HSE06-D3(BJ)": -2.0, "rev-vdW-DF2": -1.46, "RPBE": -0.58, "ωB97M-V": -1.88}, {"member": "(10-10), at two bonded surface atoms (bare Ga and bare N)", "note": "A path with no barrier was found."}, {"member": "(11-20), at two bonded surface atoms (bare Ga and bare N)", "note": "No saddle was found, and the barrier is unknown."}], "agreement": {"margin": 0.03, "all methods but RPBE": {"on_each_member's_sign": {"agree": 2, "disagree": 0}, "on_each_pair's_order": {"agree": 1, "disagree": 0}}, "all methods": {"on_each_member's_sign": {"agree": 2, "disagree": 0}, "on_each_pair's_order": {"agree": 1, "disagree": 0}}, "HSE06-D3(BJ) against r²SCAN+rVV10": {"on_each_member's_sign": {"agree": 2, "disagree": 0}, "on_each_pair's_order": {"agree": 1, "disagree": 0}, "mean_difference": -0.275, "mean_absolute_difference_as_percent_of_the_mean_size": 11.9, "mean_absolute_difference_in_changes_between_members_as_percent_of_their_mean_size": 4.5}, "rev-vdW-DF2 against r²SCAN+rVV10": {"on_each_member's_sign": {"agree": 2, "disagree": 0}, "on_each_pair's_order": {"agree": 1, "disagree": 0}, "mean_difference": 0.4, "mean_absolute_difference_as_percent_of_the_mean_size": 17.4, "mean_absolute_difference_in_changes_between_members_as_percent_of_their_mean_size": 19.8}, "ωB97M-V against r²SCAN+rVV10": {"on_each_member's_sign": {"agree": 2, "disagree": 0}, "on_each_pair's_order": {"agree": 1, "disagree": 0}, "mean_difference": -0.175, "mean_absolute_difference_as_percent_of_the_mean_size": 7.6, "mean_absolute_difference_in_changes_between_members_as_percent_of_their_mean_size": 8.1}, "RPBE against r²SCAN+rVV10": {"on_each_member's_sign": {"agree": 2, "disagree": 0}, "on_each_pair's_order": {"agree": 1, "disagree": 0}, "mean_difference": 1.42, "mean_absolute_difference_as_percent_of_the_mean_size": 61.8, "mean_absolute_difference_in_changes_between_members_as_percent_of_their_mean_size": 45.9}}}, {"quantity": "the adsorption energy, in eV", "methods_and_checks": ["Plane-wave PAW DFT on slabs in the DFT code, with no zero-point terms. A learned potential proposed the structures, r²SCAN+rVV10 converged them, and any other method is a single point on those. This sort of step missed our check against measurements. Against 3 measured activation energies of hydrides' and HCl's sticking on Si(001) and Ge(001), with zero-point terms added and the lowest of our mechanisms for each, r²SCAN+rVV10 was off by 0.33 eV on average (98% of their mean size), and too low in each. On the same structures the error was 0.26 eV (77%) in HSE06-D3(BJ), 0.21 eV (62%) in rev-vdW-DF2, 0.19 eV (57%) in RPBE. An apparent activation energy of sticking is only a rough measure of the saddle's energy from the gas. RPBE has no dispersion term, so can put a state that dispersion binds, as it does a large adsorbed molecule, far too high. The methods' agreement is therefore also counted without it."], "members": [{"member": "(000-1)-2×2 with metal adatoms, at an adatom and the nearest rest atom (bare Ga and bare N)", "note": "Its own record lists a doubt.", "r²SCAN+rVV10": -2.87, "HSE06-D3(BJ)": -3.17, "rev-vdW-DF2": -2.37, "RPBE": -1.21, "ωB97M-V": -3.09}, {"member": "(11-20), at two bonded surface atoms (bare Ga and bare N)", "note": "Its own record lists a doubt.", "r²SCAN+rVV10": -2.74, "HSE06-D3(BJ)": -2.89, "rev-vdW-DF2": -2.31, "RPBE": -1.1, "ωB97M-V": -2.77}], "agreement": {"margin": 0.03, "all methods but RPBE": {"on_each_member's_sign": {"agree": 2, "disagree": 0}, "on_each_pair's_order": {"agree": 1, "disagree": 0}}, "all methods": {"on_each_member's_sign": {"agree": 2, "disagree": 0}, "on_each_pair's_order": {"agree": 1, "disagree": 0}}, "HSE06-D3(BJ) against r²SCAN+rVV10": {"on_each_member's_sign": {"agree": 2, "disagree": 0}, "on_each_pair's_order": {"agree": 1, "disagree": 0}, "mean_difference": -0.225, "mean_absolute_difference_as_percent_of_the_mean_size": 8.0, "mean_absolute_difference_in_changes_between_members_as_percent_of_their_mean_size": 115.4}, "rev-vdW-DF2 against r²SCAN+rVV10": {"on_each_member's_sign": {"agree": 2, "disagree": 0}, "on_each_pair's_order": {"agree": 1, "disagree": 0}, "mean_difference": 0.465, "mean_absolute_difference_as_percent_of_the_mean_size": 16.6, "mean_absolute_difference_in_changes_between_members_as_percent_of_their_mean_size": 53.8}, "ωB97M-V against r²SCAN+rVV10": {"on_each_member's_sign": {"agree": 2, "disagree": 0}, "on_each_pair's_order": {"agree": 1, "disagree": 0}, "mean_difference": -0.125, "mean_absolute_difference_as_percent_of_the_mean_size": 4.5, "mean_absolute_difference_in_changes_between_members_as_percent_of_their_mean_size": 146.2}, "RPBE against r²SCAN+rVV10": {"on_each_member's_sign": {"agree": 2, "disagree": 0}, "on_each_pair's_order": {"agree": 1, "disagree": 0}, "mean_difference": 1.65, "mean_absolute_difference_as_percent_of_the_mean_size": 58.8, "mean_absolute_difference_in_changes_between_members_as_percent_of_their_mean_size": 15.4}}}, {"quantity": "the reaction energy, in eV", "methods_and_checks": ["Plane-wave PAW DFT on slabs in the DFT code, with no zero-point terms. A learned potential proposed the structures, r²SCAN+rVV10 converged them, and any other method is a single point on those. This sort of step missed our check against measurements. Against 3 measured activation energies of hydrides' and HCl's sticking on Si(001) and Ge(001), with zero-point terms added and the lowest of our mechanisms for each, r²SCAN+rVV10 was off by 0.33 eV on average (98% of their mean size), and too low in each. On the same structures the error was 0.26 eV (77%) in HSE06-D3(BJ), 0.21 eV (62%) in rev-vdW-DF2, 0.19 eV (57%) in RPBE. An apparent activation energy of sticking is only a rough measure of the saddle's energy from the gas. RPBE has no dispersion term, so can put a state that dispersion binds, as it does a large adsorbed molecule, far too high. The methods' agreement is therefore also counted without it."], "members": [{"member": "(000-1)-2×2 with metal adatoms, at an adatom and the nearest rest atom (bare Ga and bare N)", "note": "Its own record lists a doubt.", "r²SCAN+rVV10": -3.87, "HSE06-D3(BJ)": -4.2, "rev-vdW-DF2": -3.47, "RPBE": -2.51, "ωB97M-V": -4.26}, {"member": "(0001)-2×2 with metal adatoms, at an adatom and the nearest rest atom (bare Ga and bare Ga)", "note": "Its own record lists a doubt. ", "r²SCAN+rVV10": -2.04, "HSE06-D3(BJ)": -2.33, "rev-vdW-DF2": -1.73, "RPBE": -0.84, "ωB97M-V": -2.07}, {"member": "(10-10), at two bonded surface atoms (bare Ga and bare N)", "r²SCAN+rVV10": -2.9, "HSE06-D3(BJ)": -3.05, "rev-vdW-DF2": -2.61, "RPBE": -1.53, "ωB97M-V": -3.02}, {"member": "(11-20), at two bonded surface atoms (bare Ga and bare N)", "note": "Its own record lists a doubt.", "r²SCAN+rVV10": -2.49, "HSE06-D3(BJ)": -2.63, "rev-vdW-DF2": -2.13, "RPBE": -1.02, "ωB97M-V": -2.57}], "agreement": {"margin": 0.03, "all methods but RPBE": {"on_each_member's_sign": {"agree": 4, "disagree": 0}, "on_each_pair's_order": {"agree": 6, "disagree": 0}}, "all methods": {"on_each_member's_sign": {"agree": 4, "disagree": 0}, "on_each_pair's_order": {"agree": 6, "disagree": 0}}, "HSE06-D3(BJ) against r²SCAN+rVV10": {"on_each_member's_sign": {"agree": 4, "disagree": 0}, "on_each_pair's_order": {"agree": 6, "disagree": 0}, "mean_difference": -0.227, "mean_absolute_difference_as_percent_of_the_mean_size": 8.1, "mean_absolute_difference_in_changes_between_members_as_percent_of_their_mean_size": 12.0}, "rev-vdW-DF2 against r²SCAN+rVV10": {"on_each_member's_sign": {"agree": 4, "disagree": 0}, "on_each_pair's_order": {"agree": 6, "disagree": 0}, "mean_difference": 0.34, "mean_absolute_difference_as_percent_of_the_mean_size": 12.0, "mean_absolute_difference_in_changes_between_members_as_percent_of_their_mean_size": 6.4}, "ωB97M-V against r²SCAN+rVV10": {"on_each_member's_sign": {"agree": 4, "disagree": 0}, "on_each_pair's_order": {"agree": 6, "disagree": 0}, "mean_difference": -0.155, "mean_absolute_difference_as_percent_of_the_mean_size": 5.5, "mean_absolute_difference_in_changes_between_members_as_percent_of_their_mean_size": 19.0}, "RPBE against r²SCAN+rVV10": {"on_each_member's_sign": {"agree": 4, "disagree": 0}, "on_each_pair's_order": {"agree": 6, "disagree": 0}, "mean_difference": 1.35, "mean_absolute_difference_as_percent_of_the_mean_size": 47.8, "mean_absolute_difference_in_changes_between_members_as_percent_of_their_mean_size": 13.9}}}]}